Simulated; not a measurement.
{"conductor": "CuAl2 (θ phase)", "space_group": "I4/mcm (140)", "shape": "a free-standing (110) film with both faces ending in Al that, as cut, lies 1.35 Å above the next layer, of Al", "atoms_in_the_bare_cut's_repeat": "Al18Cu8", "cover_on_the_upper_face": "H", "nominal_thickness_nm_at_r²SCAN's_lattice": 1.84, "series": ["The (110) films of CuAl2 (θ phase) with both faces ending in Al that, as cut, lies 1.35 Å above the next layer, of Al, with H on the upper face", "Covers on the 1.84 nm (110) film of CuAl2 (θ phase) with both faces ending in Al that, as cut, lies 1.35 Å above the next layer, of Al"], "about": "The ballistic conductance counts the channels that are open along the current, with the atoms at rest. It's the most that this perfect periodic structure could pass, with ideal contacts, and isn't a resistivity: a real line conducts far less once it's longer than a mean free path, and roughness can scatter its surface's states most.", "method": "Plane-wave PAW DFT in VASP, in r²SCAN, PBEsol and RPBE, at 450 eV, with the datasets H, Al and Cu, about 13 Å of vacuum and no dipole correction. The structure is r²SCAN's, and in PBEsol and RPBE it's scaled evenly to that method's own bulk volume, without being relaxed again. The self-consistent run, which gives the work function, has a Gaussian smearing of 0.06 eV, and k-points that span 60 Å or more. In its fixed potential we took the bands and their slopes at 240 k-points in r²SCAN. Our own script then continued each level linearly across its cell of that mesh, found the chemical potential at 300 K, and averaged the number of open channels over the electrons' energies. The bulk's values are calculated likewise, along the same direction. The nominal thickness is that of a layer that holds the conductor's atoms at the bulk's mean volume for an atom. The adsorption energy is over the bare film and half of a molecule of H2, at 0 K and with no zero-point energy, so a negative one binds. 1 fΩ m² is 10⁻¹⁵ Ω m², and one quantum is 77.5 µS.", "structure_found_by": "It's a flat cut through the crystal. It keeps r²SCAN's bulk lattice along its plane, in the shortest repeat. PBEsol relaxed all its atoms, both as cut and from a shaken start with no symmetry. The shaken one ended no lower, to within 8 meV, so r²SCAN then relaxed the other. Longer repeats and other packings weren't searched, so it needn't be the lowest form, and a real film might reconstruct or break up. One H atom in each repeat was then set on the upper face at 6 places in turn, and the whole film was shaken and relaxed in PBEsol. Those ended up to 0.38 eV apart, and r²SCAN relaxed the lowest, in any symmetry that it nearly had and that cost it no energy. Other coverages, other orders and starts beneath the face weren't tried. The cover has one atom in each repeat of the bare film, or 4.9 per nm². It's perfectly ordered, so it changes the bands but scatters nothing. Its atoms lie 4.8 Å apart, in rows that are 4.2 Å apart and run at 0° to [001] and 61° to [1-1-1]. r²SCAN's relaxation has 0.1 eV of smearing, and k-points that span 40 Å or more. With those it also tried a start with parallel moments and one with mixed signs. No moment of 0.1 μB stayed that lowers the cell by 3 meV, so the final runs start with no spin.", "tests": "Our sums gave free electrons' exact conductance within 1% in one, two and three dimensions, but they can miscount at a node or a small gap, usually upwards, unless the mesh there is very fine. Several metals' bulk conductances are within about 1% of those that a second code, our DFT code, gave by another method, and CoSi's and CuAl2's within 3%. A finer mesh moved most tested bulks' by at most about 1%. In seven films, of Cu, Ru, Mo, NiAl, MoP, CoSi and NbAs, a cutoff of 600 eV, 5 Å more vacuum, denser k-points or a finer mesh for the bands moved r²SCAN's conductance by at most 1.1%, its excess energy by 0.4% and its work function by 0.03 eV (0.7%). ", "lab_check": "The conductance hasn't been checked against measurements. The work functions missed our check, on 24 clean faces of ten elements, in films of 1.5 nm or more, against Derry, Kern and Worth's recommended values (as arXiv:1902.07811 quotes them). On average r²SCAN's were 0.28 eV (5.9%) off, PBEsol's 0.20 eV (4.2%) and RPBE's 0.41 eV (8.7%), mostly too low, where our mark was 5%. Their changes between faces were 38 to 43% off, against a mark of 35%, though about 89% had the right sign.", "results": {"r²SCAN": {"ballistic_conductance_along": {"[001]": {"in_quanta_of_2e2_over_h_per_nm_of_width": 15.9, "per_area_of_the_cross_section_per_fOhm_m2": 0.669, "the_bulk's_per_fOhm_m2": 1.11, "over_the_bulk's": 0.6, "over_the_bare_film's": 0.815, "quanta_with_the_chemical_potential_shifted_by_eV": {"-0.2": 15.5, "-0.1": 15.7, "+0.1": 16.5, "+0.2": 15.4}, "conductivity_over_the_bulk's_if_all_states_had_one_lifetime": 0.445}, "[1-1-1]": {"in_quanta_of_2e2_over_h_per_nm_of_width": 14.7, "per_area_of_the_cross_section_per_fOhm_m2": 0.619, "the_bulk's_per_fOhm_m2": 0.955, "over_the_bulk's": 0.648, "over_the_bare_film's": 0.821, "quanta_with_the_chemical_potential_shifted_by_eV": {"-0.2": 15.8, "-0.1": 15.2, "+0.1": 15.2, "+0.2": 14.9}, "conductivity_over_the_bulk's_if_all_states_had_one_lifetime": 0.463}}, "density_of_states_at_the_chemical_potential_per_eV_and_atom_of_the_conductor": 0.315, "the_bulk's_density_of_states": 0.309, "mean_of_the_two_faces'_work_functions_eV": 4.37, "adsorption_energy_eV_per_atom": -0.36}, "PBEsol": {"lengths_scaled_by": 1.0025, "ballistic_conductance_along": {"[001]": {"in_quanta_of_2e2_over_h_per_nm_of_width": 17.5, "per_area_of_the_cross_section_per_fOhm_m2": 0.738, "the_bulk's_per_fOhm_m2": 1.14, "over_the_bulk's": 0.645, "over_the_bare_film's": 0.849, "quanta_with_the_chemical_potential_shifted_by_eV": {"-0.2": 16.6, "-0.1": 16.8, "+0.1": 17.4, "+0.2": 16.2}, "conductivity_over_the_bulk's_if_all_states_had_one_lifetime": 0.471}, "[1-1-1]": {"in_quanta_of_2e2_over_h_per_nm_of_width": 16.3, "per_area_of_the_cross_section_per_fOhm_m2": 0.684, "the_bulk's_per_fOhm_m2": 0.983, "over_the_bulk's": 0.696, "over_the_bare_film's": 0.848, "quanta_with_the_chemical_potential_shifted_by_eV": {"-0.2": 16.9, "-0.1": 16.4, "+0.1": 16.1, "+0.2": 15.3}, "conductivity_over_the_bulk's_if_all_states_had_one_lifetime": 0.489}}, "density_of_states_at_the_chemical_potential_per_eV_and_atom_of_the_conductor": 0.368, "the_bulk's_density_of_states": 0.327, "mean_of_the_two_faces'_work_functions_eV": 4.34, "adsorption_energy_eV_per_atom": -0.36}, "RPBE": {"lengths_scaled_by": 1.0202, "ballistic_conductance_along": {"[001]": {"in_quanta_of_2e2_over_h_per_nm_of_width": 17.5, "per_area_of_the_cross_section_per_fOhm_m2": 0.722, "the_bulk's_per_fOhm_m2": 1.13, "over_the_bulk's": 0.639, "over_the_bare_film's": 0.833, "quanta_with_the_chemical_potential_shifted_by_eV": {"-0.2": 16.3, "-0.1": 16.7, "+0.1": 17.2, "+0.2": 16.0}, "conductivity_over_the_bulk's_if_all_states_had_one_lifetime": 0.455}, "[1-1-1]": {"in_quanta_of_2e2_over_h_per_nm_of_width": 16.5, "per_area_of_the_cross_section_per_fOhm_m2": 0.683, "the_bulk's_per_fOhm_m2": 0.971, "over_the_bulk's": 0.703, "over_the_bare_film's": 0.848, "quanta_with_the_chemical_potential_shifted_by_eV": {"-0.2": 17.0, "-0.1": 16.6, "+0.1": 16.2, "+0.2": 15.1}, "conductivity_over_the_bulk's_if_all_states_had_one_lifetime": 0.485}}, "density_of_states_at_the_chemical_potential_per_eV_and_atom_of_the_conductor": 0.384, "the_bulk's_density_of_states": 0.335, "mean_of_the_two_faces'_work_functions_eV": 4.23, "adsorption_energy_eV_per_atom": -0.21}}, "agreement_on_the_conductance_per_area": {"[001]": {"range_across_methods_as_percent_of_their_mean": 10, "it_is": "below the bulk's in every method"}, "[1-1-1]": {"range_across_methods_as_percent_of_their_mean": 10, "it_is": "below the bulk's in every method"}}, "inside_the_film": {"about": "In r²SCAN. The shares of the conductance along [001] weigh each state by its projections on the atoms' spheres, which favour d orbitals.", "layers": 17, "spacings_of_the_top_layers_in_the_bulk_and_here_A": [[1.349, 1.411], [0.77, 0.688], [0.77, 0.805]], "the_cover": {"atoms_per_nm2": 4.9, "height_over_the_conductor's_highest_atom_A": 1.03, "bonds_within_1.25_times_its_shortest_A": {"Al": [1.78, 1.78]}, "percent_of_the_conductance": 0.3}, "percent_of_the_conductance_by_layer_from_the_top": [["Al2", 3.9], ["Al", 2.3], ["Cu2", 12.0], ["Al", 2.3], ["Al2", 5.4], ["Al", 2.6], ["Cu2", 13.4], ["Al", 2.5], ["Al2", 5.3], ["Al", 2.7], ["Cu2", 13.7], ["Al", 3.0], ["Al2", 5.7], ["Al", 2.5], ["Cu2", 14.2], ["Al", 2.5], ["Al2", 5.7]]}, "structure_in_r²SCAN": {"repeat_A": [[4.7938, 0.0, 0.0], [2.3969, 4.2391, 0.0]], "currents'_directions": {"[001]": [1.0, 0.0, 0.0], "[1-1-1]": [0.492, -0.87, 0.0]}, "atoms_A": [["Al", 4.77, 3.507, 7.514], ["Al", -0.008, 0.774, 7.514], ["Al", 2.381, 2.14, 8.761], ["Cu", 3.58, 4.26, 9.66], ["Cu", 5.977, 4.26, 9.655], ["Al", 4.778, 2.14, 10.358], ["Al", 2.381, 3.486, 11.766], ["Al", 2.381, 0.795, 11.766], ["Al", 4.778, 2.14, 13.095], ["Cu", 5.977, 4.26, 13.878], ["Cu", 3.58, 4.26, 13.883], ["Al", 2.381, 2.14, 14.639], ["Al", 4.775, 3.487, 16.001], ["Al", -0.013, 0.794, 16.001], ["Al", 2.381, 2.14, 17.348], ["Cu", 3.58, 4.26, 18.116], ["Cu", 5.977, 4.26, 18.124], ["Al", 4.778, 2.14, 18.874], ["Al", 2.389, 3.491, 20.232], ["Al", 2.373, 0.79, 20.232], ["Al", 4.778, 2.14, 21.555], ["Cu", 5.977, 4.26, 22.363], ["Cu", 3.58, 4.26, 22.359], ["Al", 2.381, 2.14, 23.049], ["Al", 4.787, 3.462, 24.46], ["Al", -0.025, 0.819, 24.46], ["H", 1.183, 0.021, 25.492]]}, "run_times": ["r²SCAN relaxation of a bulk crystal, in VASP, 4 runs (1 to 6 atoms): 12 to 274 s each on 16 vCPUs (AMD EPYC).", "r²SCAN bands of a bulk crystal, in VASP (6 atoms): 454 s on 32 vCPUs (AMD EPYC).", "PBEsol relaxation of a bulk crystal, in VASP, 4 runs (1 to 6 atoms): 6 to 126 s each on 16 vCPUs (AMD EPYC).", "PBEsol bands of a bulk crystal, in VASP (6 atoms): 163 s on 32 vCPUs (AMD EPYC).", "RPBE relaxation of a bulk crystal, in VASP, 4 runs (1 to 6 atoms): 6 to 134 s each on 16 vCPUs (AMD EPYC).", "RPBE bands of a bulk crystal, in VASP (6 atoms): 176 s on 32 vCPUs (Intel Xeon).", "PBEsol relaxation of a film, in VASP, 9 runs (26 to 27 atoms): 282 to 2,282 s each on 32 vCPUs (AMD EPYC, Intel Xeon).", "r²SCAN relaxation of a film, in VASP, 2 runs (26 to 27 atoms): 836 to 2,872 s each on 32 vCPUs (AMD EPYC).", "r²SCAN single point of a film, in VASP, 5 runs (26 to 27 atoms): 450 to 5,691 s each on 32 vCPUs (AMD EPYC, Intel Xeon).", "r²SCAN bands of a film, in VASP, 2 runs (26 to 27 atoms): 4,080 to 5,820 s each on 32 vCPUs (AMD EPYC).", "r²SCAN single point of a bulk crystal, in VASP, 2 runs (1 to 6 atoms): 20 to 382 s each on 16 vCPUs (AMD EPYC).", "PBEsol bands of a film, in VASP, 2 runs (26 to 27 atoms): 1,050 to 1,876 s each on 32 vCPUs (AMD EPYC).", "PBEsol single point of a bulk crystal, in VASP, 2 runs (1 to 6 atoms): 5 to 424 s each on 16 vCPUs (AMD EPYC).", "RPBE bands of a film, in VASP, 2 runs (26 to 27 atoms): 1,245 to 4,472 s each on 32 vCPUs (AMD EPYC, Intel Xeon).", "RPBE single point of a bulk crystal, in VASP, 2 runs (1 to 6 atoms): 37 to 441 s each on 16 vCPUs (AMD EPYC).", "PBEsol relaxation of a film, in VASP, which ended unfinished, 5 runs (27 atoms): 2,130 to 4,176 s each on 32 vCPUs (AMD EPYC, Intel Xeon).", "r²SCAN relaxation of a molecule, in VASP, 2 runs (2 atoms): 26 to 31 s each on 16 vCPUs (AMD EPYC).", "r²SCAN single point of a molecule, in VASP (2 atoms): 12 s on 16 vCPUs (AMD EPYC).", "PBEsol single point of a film, in VASP (26 atoms): 491 s on 32 vCPUs (Intel Xeon).", "PBEsol relaxation of a molecule, in VASP, 2 runs (2 atoms): 6 to 11 s each on 16 vCPUs (AMD EPYC, Intel Xeon).", "PBEsol single point of a molecule, in VASP (2 atoms): 7 s on 16 vCPUs (AMD EPYC).", "RPBE single point of a film, in VASP (26 atoms): 606 s on 32 vCPUs (AMD EPYC).", "RPBE relaxation of a molecule, in VASP, 2 runs (2 atoms): 6 to 25 s each on 16 vCPUs (AMD EPYC).", "RPBE single point of a molecule, in VASP (2 atoms): 8 s on 16 vCPUs (AMD EPYC)."]}